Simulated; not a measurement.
{"formula": "CaV2O6", "space_group": "C2/m", "property": "Seebeck coefficient against doping and temperature", "of": {"carriers": "holes"}, "method": {"name": "Boltzmann equation at a constant relaxation time, on r²SCAN's bands with spin–orbit coupling", "program": "The DFT code and BoltzTraP2 26.3.1", "known_error": "In our only tests with gaps over 1 eV in r²SCAN, on three oxides and TiCoSb, whose gaps reach 2.2 eV, it fell short of all 14 measured coefficients, typically by a third."}, "notes": ["BoltzTraP2 interpolated the bands from 145 k-points that symmetry leaves distinct, and misses further points near the edges by about 1 meV.", "Each mass is that of one parabolic band with as many holes and the same conductivity or Seebeck coefficient.", "The values without an axis are for grains of all orientations side by side. In so low a symmetry the axes are the conductivity's principal ones, which are found anew at each doping and temperature.", "While one sign of carrier conducts, the coefficient depends on how the relaxation time changes with energy, and not on its length. The second set of values has scattering in proportion to the density of states, which in doped crystals missed measurements by more, nearly always falling short, and sometimes had the wrong sign.", "Doping only moves the Fermi level in the static crystal's bands, which is crude at 10²¹ per cm³. Phonon drag and polarons are left out, and whether the crystal can be so doped or so heated isn't calculated.", "The remaining notes are on the crystal's structure and ground state.", "In our tests on thirteen oxides of pentavalent V, the gap in r²SCAN was from 13% narrower than the measured one to 30% wider, and more often wider."], "caution": "Some of these results are doubtful; see the notes after them.", "structure": {"cell": {"a": 10.114, "b": 3.636, "c": 7.132, "beta": 103.49}, "sites": [["Ca", "2a", 0, 0, 0], ["V", "4i", 0.2363, 0, 0.6712], ["O", "4i", 0.0903, 0, 0.7284], ["O", "4i", 0.246, 0, 0.3964], ["O", "4i", 0.3601, 0, 0.8739]], "relaxed_in": "r²SCAN", "starting_structure": "a calculated one from the Materials Project"}, "values": {"net_doping_per_cm3": [1e+18, 1e+19, 1e+20, 1e+21], "seebeck_coefficient_microvolt_per_K": {"300 K": [773, 575, 380, 203], "600 K": [855, 657, 459, 262], "900 K": [890, 692, 493, 295]}, "seebeck_coefficient_with_scattering_by_density_of_states_microvolt_per_K": {"300 K": [648, 450, 256, 96], "600 K": [787, 589, 392, 206], "900 K": [858, 660, 462, 270]}, "seebeck_coefficient_by_axis_microvolt_per_K": {"best conducting": {"300 K": [759, 561, 366, 190], "600 K": [845, 647, 449, 252], "900 K": [896, 698, 500, 302]}, "second": {"300 K": [775, 577, 383, 208], "600 K": [860, 661, 463, 267], "900 K": [880, 682, 484, 286]}, "third": {"300 K": [803, 605, 409, 220], "600 K": [866, 668, 470, 272], "900 K": [896, 698, 499, 301]}}, "conductivity_over_relaxation_time_1e18_per_ohm_m_s": {"300 K": [0.0051, 0.051, 0.51, 4.6], "600 K": [0.0034, 0.034, 0.34, 3.2], "900 K": [0.0027, 0.027, 0.27, 2.6]}, "conductivity_over_relaxation_time_by_axis_1e18_per_ohm_m_s": {"best conducting": {"300 K": [0.0069, 0.069, 0.67, 5.9], "600 K": [0.0041, 0.041, 0.41, 3.8], "900 K": [0.0031, 0.031, 0.31, 3.0]}, "second": {"300 K": [0.0057, 0.057, 0.56, 5.1], "600 K": [0.0039, 0.039, 0.39, 3.7], "900 K": [0.0031, 0.031, 0.31, 2.9]}, "third": {"300 K": [0.0029, 0.029, 0.29, 2.9], "600 K": [0.0022, 0.022, 0.22, 2.1], "900 K": [0.0018, 0.018, 0.18, 1.8]}}, "fermi_level_below_the_valence_band_top_eV": {"300 K": [-0.16, -0.1, -0.04, 0.03], "600 K": [-0.39, -0.27, -0.15, -0.03], "900 K": [-0.65, -0.47, -0.29, -0.1]}, "conductivity_mass_in_electron_masses": {"300 K": [5.5, 5.5, 5.6, 6.1], "600 K": [8.3, 8.3, 8.3, 8.7], "900 K": [11, 11, 11, 11]}, "seebeck_mass_in_electron_masses": {"300 K": [8.7, 8.7, 8.9, 9.8], "600 K": [8.2, 8.2, 8.2, 8.1], "900 K": [7.2, 7.2, 7.2, 7.0]}, "highest_power_factor_over_relaxation_time_1e10_W_per_m_K2_s": {"300 K": 19, "600 K": 22, "900 K": 22}, "doping_at_that_power_factor_per_cm3": {"300 K": 1e+21, "600 K": 1e+21, "900 K": 1e+21}, "seebeck_coefficient_at_that_power_factor_microvolt_per_K": {"300 K": 203, "600 K": 262, "900 K": 295}, "gap_of_these_bands_eV": 3.2}, "ground_state": {"method": "r²SCAN", "program": "dft", "energy_above_hull_meV_per_atom": 0, "magnetic_order": "none"}, "notes_on_the_results": {"notes": ["The holes are so heavy that they may hop rather than move in bands, which the calculation assumes.", "The bands have a gap of 3.20 eV, against a gap of 3.20 eV without spin–orbit coupling.", "Within 0.3 eV of their top, the valence bands have maxima at the zone-boundary point k = (1, 0, 0) (one valley), at a point near k = (0.28, 0.31, −0.32) (4 valleys, 0.06 eV lower) and at a point near k = (0.01, 0.23, −0.5) (2 valleys, 0.13 eV lower). Here k is in the reciprocal axes of the conventional cell. Valleys with a barrier of under 15 meV between them count as one.", "The highest power factor is sought among the dopings of 10¹⁷ to 10²¹ per cm³ that give the coefficient the carriers' own sign, and leave the Fermi level within 0.5 eV of the gap. At 300, 600 and 900 K it is still rising at one of those limits.", "The remaining notes are on the crystal's structure and ground state.", "Only estimates put some other structures of this formula higher, so one may still be lower. They rest partly on a stored DFT result in the DFT code's r²SCAN, and partly on a structure that a learned potential relaxed, and DFT didn't."]}, "run_times": {"this_property": ["r²SCAN+SOC single point with band energies, 2 runs (9 atoms, 100 k-points): 47 s (bands at 88 k-points) and 51 s (bands at 97 k-points) on 16 vCPUs.", "BoltzTraP2, band interpolation and Boltzmann transport (9 atoms, 10 bands, 145 irreducible k-points): 8 s on 4 vCPUs (AMD EPYC).", "BoltzTraP2, band interpolation and search for valleys (9 atoms, 10 bands, 145 irreducible k-points): 3 s on 4 vCPUs (AMD EPYC).", "Together these used 27 vCPU-minutes."]}}